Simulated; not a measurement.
{"formula": "Sr2BiSbO6", "space_group": "C2/m", "property": "lattice thermal conductivity", "of": {"temperature_K": 300}, "method": {"name": "harmonic phonons by finite displacements in r²SCAN", "program": "Our DFT code for the forces and phonopy 4.13 for the interpolation, with our own scripts for the force constants and sums", "known_error": "In our tests of r²SCAN, 11 of 136 crystals with a measured structure had an imaginary mode, and in 7 crystals whose lowest mode was at 20i to 73i cm⁻¹, VASP's lay within 9 cm⁻¹ of it."}, "notes": ["Wavevectors q are in the reciprocal axes of the conventional cell.", "The vibrations are calculated without spin–orbit coupling, which can shift them with such heavy atoms.", "The remaining notes are on the crystal's structure and ground state.", "With spin–orbit coupling a gap in r²SCAN is usually too narrow, so it needn't be nearer the real one than the gap without."], "caution": "Some of these results are doubtful; see the notes after them.", "structure": {"cell": {"a": 10.149, "b": 5.91, "c": 5.977, "beta": 124.51}, "sites": [["Sr", "4i", 0.246, 0, 0.7297], ["Bi", "2a", 0, 0, 0], ["Sb", "2d", 0, 0.5, 0.5], ["O", "4i", 0.2732, 0, 0.173], ["O", "8j", 0.0576, 0.2641, 0.3309]], "relaxed_in": "r²SCAN", "starting_structure": "a calculated one from the Alexandria database"}, "values": {"conductivity_W_per_m_K": null}, "ground_state": {"method": "r²SCAN", "program": "our DFT code", "energy_above_hull_meV_per_atom": 18, "magnetic_order": "none"}, "notes_on_the_results": {"notes": ["No conductivity was calculated, since the Boltzmann equation needs every phonon to be real.", "There are imaginary modes at 3 of the 6 wavevectors that were calculated. The lowest calculated mode is 80i cm⁻¹ at the zone-boundary point q = (1, 0, 0). It has 50% of its kinetic energy on O and 50% on Sr. O moves furthest. So the crystal would distort at 0 K, unless zero-point motion prevents it. Heat can make such a structure stable, which harmonic phonons can't show.", "The remaining notes are on the crystal's structure and ground state.", "Another structure of this formula, one from Alexandria in space group P2_1/c, lies 13 meV per atom below the crystal.", "Without spin–orbit coupling, a wide gap in r²SCAN of an oxide of Bi is typically within about 10% of the measured edge of absorption."]}, "run_times": {"this_property": ["Our DFT code, r²SCAN single point, 23 runs (10 atoms, 128 k-points): 10 to 20 s each on 4 vCPUs (AMD EPYC), summing to 6.6 min.", "Our DFT code, r²SCAN single point, 62 runs (20 atoms, 64 k-points): 9 to 17 s each on 16 vCPUs, summing to 13 min.", "Our DFT code, r²SCAN DFPT permittivity and Born charges with their ground state (10 atoms, 4×4×4 k-mesh, further k-points of its own for the field's response): 11 s on 16 vCPUs (AMD EPYC).", "phonopy, phonon spectrum and thermal properties from given force constants (10 atoms): 4 s on 4 vCPUs (AMD EPYC).", "phonopy, phonon density of states from given force constants (10 atoms): 2 s on 4 vCPUs (AMD EPYC).", "Together these used 3.9 vCPU-hours."]}}